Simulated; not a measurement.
{"formula": "Ba4Sn3O10", "space_group": "I4/mmm", "property": "Raman spectrum", "method": {"name": "harmonic modes at Γ, from force constants, Born charges and Raman tensors by perturbation theory in r²SCAN, with Placzek's formula for a powder's areas at 532 nm and 300 K, off resonance", "program": "The DFT code, with our own scripts for the modes, their symmetries and their areas", "known_error": "In our tests on 40 insulators, half of 110 measured Raman lines were met within 1.4%, and nine in ten within 7%; the line of largest area was the one that is measured strongest in 8 of 10 crystals (whose spectra we took from memory), and no efficiency was set against a measured one."}, "notes": ["Strongest means of largest area. Widths aren't calculated, and a narrow line may stand taller.", "Only a few kinds of bond are examined in naming a mode's motion, so it may also stretch others.", "The values leave out spin–orbit coupling.", "The remaining notes are on the crystal's structure and ground state.", "The gap of an oxide of Zn, Cd, In or tetravalent Sn in r²SCAN is often half the real one."], "caution": "Some of these results are doubtful; see the notes after them.", "structure": {"cell": {"a": 4.143, "c": 29.83}, "sites": [["Ba", "4e", 0, 0, 0.2969], ["Ba", "4e", 0, 0, 0.4313], ["Sn", "2a", 0, 0, 0], ["Sn", "4e", 0, 0, 0.1387], ["O", "4c", 0, 0.5, 0], ["O", "4e", 0, 0, 0.0692], ["O", "4e", 0, 0, 0.2078], ["O", "8g", 0, 0.5, 0.1379]], "relaxed_in": "r²SCAN", "starting_structure": "a calculated one from the Alexandria database"}, "values": {"lines_allowed_by_symmetry": 14, "strongest_line_cm-1": 548, "strongest_line_percent_of_area": 43, "strongest_line_efficiency_1e-9_per_cm_per_sr": 91, "total_efficiency_1e-9_per_cm_per_sr": 210, "lines": [{"frequency_cm-1": 59, "symmetry": "Eg", "area_percent_of_strongest": "<1", "kinetic_energy_and_motion": "Ba 59%, Sn 30%"}, {"frequency_cm-1": 93, "symmetry": "Eg", "area_percent_of_strongest": "<1", "kinetic_energy_and_motion": "Ba 100%"}, {"frequency_cm-1": 108, "symmetry": "A1g", "area_percent_of_strongest": 68, "kinetic_energy_and_motion": "Ba 73%, Sn 17%"}, {"frequency_cm-1": 129, "symmetry": "Eg", "area_percent_of_strongest": 4, "kinetic_energy_and_motion": "Ba 41%, Sn 40%, O 20%"}, {"frequency_cm-1": 149, "symmetry": "A1g", "area_percent_of_strongest": 19, "kinetic_energy_and_motion": "Ba 99%"}, {"frequency_cm-1": 172, "symmetry": "A1g", "area_percent_of_strongest": 14, "kinetic_energy_and_motion": "Sn 66%, Ba 25%"}, {"frequency_cm-1": 232, "symmetry": "Eg", "area_percent_of_strongest": "<1", "kinetic_energy_and_motion": "O 91%"}, {"frequency_cm-1": 249, "symmetry": "Eg", "area_percent_of_strongest": "<1", "kinetic_energy_and_motion": "O 100%"}, {"frequency_cm-1": 258, "symmetry": "Eg", "area_percent_of_strongest": 4, "kinetic_energy_and_motion": "O 83%, Sn 17%"}, {"frequency_cm-1": 258, "symmetry": "B1g", "area_percent_of_strongest": 1, "kinetic_energy_and_motion": "O 100%"}, {"frequency_cm-1": 406, "symmetry": "A1g", "area_percent_of_strongest": 10, "kinetic_energy_and_motion": "O 92%"}, {"frequency_cm-1": 548, "symmetry": "A1g", "area_percent_of_strongest": 100, "kinetic_energy_and_motion": "O 92%; stretches Sn–O"}, {"frequency_cm-1": 612, "symmetry": "Eg", "area_percent_of_strongest": 2, "kinetic_energy_and_motion": "O 95%; stretches Sn–O"}, {"frequency_cm-1": 686, "symmetry": "A1g", "area_percent_of_strongest": 10, "kinetic_energy_and_motion": "O 96%; stretches Sn–O"}], "optical_modes_by_where_symmetry_allows_them": {"Raman": "6A1g + B1g + 7Eg", "infrared": "7A2u + 9Eu", "neither Raman nor infrared": "2B2u"}, "mean_electronic_permittivity": 4.18}, "ground_state": {"method": "r²SCAN", "program": "dft", "energy_above_hull_meV_per_atom": 0, "magnetic_order": "none"}, "notes_on_the_results": {"notes": ["The line at 108 cm⁻¹ is 68% as strong as the strongest, so the calculation's error could make them change places.", "In the vibration at 548 cm⁻¹, with the largest move of an atom taken as 0.1 Å, the first-order changes of length include −0.01 to +0.11 Å for Sn–O (2.06 to 2.08 Å long) and −0.10 to +0.01 Å for Ba–O (2.66 to 2.93 Å long, and changing most at 2.66).", "For the three strongest lines, the sites with at least 15% of the kinetic energy are: O3 (88%) in the A1g line at 548 cm⁻¹; Ba2 (40%), Ba1 (33%) and Sn2 (17%) in the A1g line at 108 cm⁻¹; Ba1 (53%) and Ba2 (46%) in the A1g line at 149 cm⁻¹. An element's sites are numbered in the structure's order.", "With a least direct gap of only 2.51 eV in r²SCAN, the Raman strengths are rough, and in our test a gap of 1.2 eV gave ZnO the wrong strongest line. They grow fast as a gap narrows, so any error in the gap shows in them, and a laser of 2.33 eV that is near the real gap, or above it, gives other strengths, by resonance.", "A separate calculation of its harmonic spectrum, by frozen waves, found no imaginary mode at its own wavevectors."]}, "run_times": {"this_property": ["r²SCAN DFPT Γ-point phonons, permittivity and Born charges with their ground state (17 atoms, 81 k-points, further k-points of its own for the field's response): 46 s on 16 vCPUs (AMD EPYC).", "r²SCAN DFPT Raman tensors and χ⁽²⁾ with their ground state (17 atoms, 49 k-points, further k-points of its own for the field's response): 84 s on 16 vCPUs (AMD EPYC).", "Together these used 35 vCPU-minutes."]}}